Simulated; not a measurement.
{"material": "amorphous SiO₂/largely crystalline HfO₂ with an oxide layer of 75% Dy and 25% Lu", "family": "dipole layers between amorphous silica and largely crystalline hafnia", "design": {"dopant": "Dy", "codopant": "Lu", "share": 25}, "added_cations_1e14_per_cm2": {"Dy": 5.44, "Lu": 1.81}, "method": "Learned potentials made this structure. NEP89 quenched the two films, and PET-MAD relaxed them, and then, with every mass set to 25 u, melted the middle of the stack at 5000 K, held it at 3200 K for 4.5 ps, cooled it to 1400 K in 9 ps and then to 100 K, and relaxed it. r²SCAN in our DFT code at 500 eV (PAW, Γ point, dipole correction) then relaxed it for up to 12 steps, towards 0.12 eV/Å. Atoms tagged 0 stayed where the potentials put them, and those tagged 2 moved as one body. The undoped stacks' and crystalline oxides' values were calculated beforehand in our DFT code, with the same PAW files. A threshold shift is the vacuum step of a blank, which is the same stack with a layer of HfO₂, less this stack's. The learned potential is poor for open 4f shells, so it melted Y in place of Dy, and only the DFT relaxation tells the two apart. There Dy is trivalent, with its 4f electrons held in the core, so their levels are left out of the gap.", "check_against_measurements": "This method missed its check: for six elements, differences between mean shifts were 0.32 V off, where 0.25 was allowed and predicting no change gives 0.44. That supports a large change's direction, and not its size. The other quantities are unchecked. Measured with Dy alone, in other stacks: about −0.25 V from a 1 nm cap, of which an unknown share reached the interface (Van Elshocht et al., Journal of Vacuum Science and Technology B 27, 209, 2009). No measured shift was compared for Lu.", "limits": "There is no silicon channel, gate metal or fixed charge, and the layer was put at the interface by hand. The potentials have no explicit long-range electrostatics. PET-MAD's energies favour large dipoles more than r²SCAN's do, so it probably exaggerates differences between layers. The slab's free faces can set its gap. The melt's height is fixed by an assumed volume for each oxide, which the added thickness mostly repeats.", "note": "This is one small glass. Its step scatters from glass to glass by 0.6 to 1.2 V, depending on the layer, so only the mean of many is a prediction. A state's shares are as our DFT code divides it among the atoms, and another division would give other shares.", "caution": "Some of these results are doubtful; see the notes after them.", "zero_of_the_shifts": "The blank only adds HfO₂ to HfO₂, which should shift nothing, yet its vacuum step lies 0.26 ± 0.05 V from that of the stack with no layer, for an unknown cause. So the zero of these shifts is unsure by about that much, and those from the blank were mostly more negative than the measured ones.", "threshold_shift_of_all_cells_V": {"mean": -0.38, "standard_error": 0.07, "cells": 128, "mean_from_the_stack_with_no_layer": -0.116}, "r2SCAN": {"vacuum_step_hafnia_less_silica_eV": -1.642, "slab_gap_eV": 4.131, "highest_filled_state_shares": {"O": 0.89, "Si": 0.03, "Hf": 0.01, "Lu": 0.07, "Dy": 0.01}, "lowest_empty_state_shares": {"O": 0.42, "Si": 0.0, "Hf": 0.56, "Lu": 0.0, "Dy": 0.01}, "threshold_shift_V": 0.635, "largest_force_left_eV_per_angstrom": 0.091, "dopants": {"Dy": {"effective_coordination_number": 5.31, "oxygen_bond_angstrom": 2.281, "share_of_its_oxygens_on_Si": 0.47, "share_of_its_oxygens_on_Hf": 0.77}, "Lu": {"effective_coordination_number": 4.76, "oxygen_bond_angstrom": 2.18, "share_of_its_oxygens_on_Si": 0.7, "share_of_its_oxygens_on_Hf": 0.3}}, "Si_O_Si_bridges": 39, "oxygens_on_one_Si": 18, "O_O_bonds": 0}, "structure_from_the_learned_potentials": {"cell_angstrom": [10.5, 10.5, 29.0], "elements": "O Si O Si O O O O O O Si O Si O O O O Si O Si O O O Si O O Si O O O O Si Si Si O O Si O Si O O O O O O O Si Si Si O Si O Si Si O Si O O O O Si O Si Si O O O O O O Si O O Hf O O Hf Hf Hf Hf O Hf O O Hf O Hf Hf Hf Hf O Hf O O O Hf O O Hf Hf O O O O O O O O O O O Hf Hf O O O O O Hf O Hf Hf O Hf Hf O O O Hf O O O O O O O Hf O O O O O O O O O O Lu O O Dy O O Dy Lu O Dy O O O O Dy Dy Dy", "tags": "01110011101001001010010001100110000011100011000111010000011110111111101121121222211212222111122112211222212212121121222121121112222112111112121111111111111111111111", "positions_angstrom": [[3.092, 1.121, 7.518], [0.762, 9.464, 10.306], [5.504, 4.554, 12.189], [6.57, 9.04, 11.059], [2.183, 6.984, 5.726], [3.866, 6.94, 7.767], [1.782, 2.266, 9.474], [10.276, 8.25, 9.782], [5.409, 10.081, 11.35], [9.058, 6.115, 8.436], [6.388, 8.058, 16.068], [5.565, 9.463, 7.359], [1.804, 0.98, 8.483], [0.27, 5.777, 10.367], [3.583, 2.873, 5.703], [0.832, 9.074, 6.365], [8.035, 1.33, 10.254], [8.568, 6.41, 6.925], [1.894, 10.05, 9.288], [7.041, 9.083, 7.921], [3.903, 4.361, 8.0], [8.665, 5.647, 12.65], [1.005, 6.893, 8.038], [4.42, 4.039, 6.486], [9.868, 6.897, 6.036], [7.549, 3.199, 12.945], [8.711, 1.71, 17.039], [9.535, 0.22, 5.357], [8.294, 2.97, 7.986], [1.846, 4.05, 11.538], [5.665, 9.54, 16.151], [8.001, 0.454, 5.889], [0.483, 0.132, 6.091], [3.167, 1.306, 5.912], [6.786, 10.088, 5.152], [8.024, 4.979, 6.302], [1.683, 5.612, 11.118], [6.423, 7.639, 11.871], [5.332, 4.14, 10.598], [7.524, 7.674, 7.167], [7.779, 2.079, 5.711], [0.487, 0.898, 7.538], [6.936, 8.831, 9.487], [8.941, 3.696, 10.739], [7.997, 10.326, 7.419], [5.934, 3.531, 6.693], [3.774, 6.914, 6.122], [8.031, 2.849, 9.663], [2.514, 2.703, 10.868], [1.433, 9.045, 11.703], [7.532, 3.424, 6.635], [1.663, 6.407, 12.544], [3.947, 5.738, 8.874], [5.308, 9.598, 5.762], [4.627, 8.132, 5.411], [0.841, 7.464, 6.514], [4.285, 0.281, 5.345], [6.515, 3.35, 9.896], [8.069, 9.535, 11.671], [10.228, 0.173, 10.427], [8.915, 0.451, 11.318], [4.343, 5.45, 5.658], [10.361, 6.754, 9.17], [6.014, 3.43, 13.363], [5.25, 5.571, 9.813], [10.146, 3.584, 13.233], [4.037, 3.181, 10.519], [2.808, 5.993, 10.017], [4.983, 2.164, 13.428], [1.712, 0.873, 5.28], [8.842, 4.056, 12.37], [8.814, 0.171, 17.648], [3.759, 3.152, 21.842], [5.565, 0.659, 17.392], [5.728, 4.14, 14.777], [8.96, 8.398, 23.796], [1.59, 8.379, 13.597], [10.256, 3.147, 23.424], [2.345, 8.4, 22.324], [5.008, 3.148, 23.426], [6.48, 10.148, 22.034], [10.029, 2.887, 19.892], [10.153, 8.137, 14.315], [9.009, 6.646, 21.839], [8.534, 10.187, 19.639], [8.959, 1.4, 23.796], [10.256, 6.647, 23.424], [10.258, 10.146, 23.425], [7.593, 1.397, 22.321], [1.078, 5.284, 18.386], [2.572, 8.668, 20.215], [4.616, 9.659, 19.933], [5.203, 7.859, 19.725], [9.008, 10.146, 21.839], [3.71, 8.4, 23.8], [3.917, 3.172, 15.305], [7.061, 1.995, 17.031], [3.71, 4.904, 23.8], [2.344, 4.9, 22.325], [4.031, 6.306, 19.797], [3.401, 5.306, 14.485], [0.901, 4.898, 23.847], [3.71, 1.401, 23.799], [8.96, 4.899, 23.797], [1.231, 6.649, 22.036], [4.125, 1.3, 16.056], [9.01, 3.148, 21.838], [6.153, 8.397, 23.844], [2.567, 1.294, 20.199], [6.482, 3.147, 22.036], [1.226, 9.87, 17.337], [5.008, 10.147, 23.426], [3.262, 6.118, 16.325], [9.608, 1.795, 15.744], [6.152, 1.397, 23.847], [10.174, 8.916, 19.264], [1.231, 3.148, 22.037], [1.231, 10.15, 22.036], [7.594, 4.897, 22.321], [4.91, 2.072, 18.814], [2.343, 1.399, 22.325], [8.902, 6.577, 19.746], [7.876, 8.311, 20.245], [7.593, 8.398, 22.321], [1.374, 10.082, 19.298], [5.081, 7.044, 16.264], [7.88, 1.633, 20.227], [3.759, 10.149, 21.841], [5.007, 6.647, 23.425], [6.48, 6.647, 22.034], [3.76, 6.65, 21.84], [7.649, 5.072, 20.091], [9.02, 2.924, 18.174], [0.902, 8.398, 23.848], [2.206, 7.735, 15.553], [6.373, 10.275, 19.07], [3.301, 3.087, 19.489], [1.313, 3.233, 18.758], [4.937, 4.588, 19.545], [0.902, 1.397, 23.848], [10.266, 4.976, 19.968], [6.152, 4.896, 23.846], [10.408, 0.932, 19.85], [2.471, 4.931, 20.227], [3.784, 10.109, 18.223], [2.713, 6.562, 18.28], [9.382, 0.962, 12.731], [8.401, 7.646, 13.094], [1.843, 10.31, 14.281], [2.068, 2.899, 14.598], [1.18, 4.821, 14.199], [2.42, 1.507, 11.909], [3.745, 8.523, 13.474], [3.932, 0.236, 12.72], [0.35, 1.572, 14.045], [7.741, 7.993, 16.936], [3.028, 9.728, 16.119], [6.798, 7.684, 14.503], [10.004, 6.595, 18.037], [3.673, 4.141, 17.047], [1.266, 5.269, 16.378], [6.726, 3.28, 19.091], [9.905, 8.533, 16.872], [5.042, 6.77, 13.439]]}, "structure_after_r2SCAN": {"cell_angstrom": [10.5, 10.5, 29.0], "elements": "O Si O Si O O O O O O Si O Si O O O O Si O Si O O O Si O O Si O O O O Si Si Si O O Si O Si O O O O O O O Si Si Si O Si O Si Si O Si O O O O Si O Si Si O O O O O O Si O O Hf O O Hf Hf Hf Hf O Hf O O Hf O Hf Hf Hf Hf O Hf O O O Hf O O Hf Hf O O O O O O O O O O O Hf Hf O O O O O Hf O Hf Hf O Hf Hf O O O Hf O O O O O O O Hf O O O O O O O O O O Lu O O Dy O O Dy Lu O Dy O O O O Dy Dy Dy", "tags": "01110011101001001010010001100110000011100011000111010000011110111111101121121222211212222111122112211222212212121121222121121112222112111112121111111111111111111111", "positions_angstrom": [[3.092, 1.121, 7.518], [0.755, 9.446, 10.225], [5.67, 4.581, 12.135], [6.642, 8.99, 11.043], [2.183, 6.984, 5.726], [3.866, 6.94, 7.767], [1.817, 2.262, 9.472], [10.217, 8.271, 9.709], [5.489, 10.02, 11.381], [9.058, 6.115, 8.436], [6.675, 7.888, 15.934], [5.565, 9.463, 7.359], [1.804, 0.98, 8.483], [0.289, 5.813, 10.368], [3.583, 2.873, 5.703], [0.832, 9.074, 6.365], [8.035, 1.301, 10.243], [8.568, 6.41, 6.925], [1.91, 10.027, 9.238], [7.041, 9.083, 7.921], [3.903, 4.361, 8.0], [8.914, 5.569, 12.571], [1.005, 6.893, 8.038], [4.42, 4.039, 6.486], [9.868, 6.897, 6.036], [7.724, 3.171, 12.842], [9.018, 1.629, 16.714], [9.535, 0.22, 5.357], [8.294, 2.97, 7.986], [1.904, 4.04, 11.481], [6.004, 9.388, 15.898], [8.001, 0.454, 5.889], [0.483, 0.132, 6.091], [3.167, 1.306, 5.912], [6.786, 10.088, 5.152], [8.024, 4.979, 6.302], [1.715, 5.598, 11.07], [6.563, 7.566, 11.812], [5.398, 4.149, 10.566], [7.524, 7.674, 7.167], [7.779, 2.079, 5.711], [0.487, 0.898, 7.538], [6.945, 8.8, 9.47], [9.064, 3.642, 10.632], [7.997, 10.326, 7.419], [5.934, 3.531, 6.693], [3.774, 6.914, 6.122], [8.07, 2.814, 9.634], [2.583, 2.687, 10.841], [1.408, 8.946, 11.597], [7.532, 3.424, 6.635], [1.772, 6.358, 12.502], [3.947, 5.738, 8.874], [5.308, 9.598, 5.762], [4.627, 8.132, 5.411], [0.841, 7.464, 6.514], [4.285, 0.281, 5.345], [6.574, 3.353, 9.876], [8.15, 9.486, 11.6], [10.27, 0.193, 10.379], [8.947, 0.423, 11.275], [4.343, 5.45, 5.658], [10.353, 6.759, 9.152], [6.211, 3.438, 13.265], [5.265, 5.575, 9.791], [10.337, 3.448, 13.05], [4.103, 3.182, 10.526], [2.82, 6.021, 9.992], [5.158, 2.196, 13.246], [1.712, 0.873, 5.28], [9.03, 3.983, 12.258], [9.122, 0.077, 17.294], [4.063, 3.078, 21.474], [5.882, 0.568, 17.033], [5.932, 4.092, 14.702], [9.264, 8.324, 23.429], [1.758, 8.298, 13.448], [10.56, 3.073, 23.057], [2.649, 8.325, 21.956], [5.312, 3.073, 23.059], [6.784, 10.073, 21.667], [10.33, 2.809, 19.551], [10.326, 8.133, 14.209], [9.313, 6.572, 21.471], [8.821, 10.107, 19.286], [9.263, 1.326, 23.429], [10.56, 6.572, 23.057], [10.562, 10.072, 23.058], [7.898, 1.323, 21.953], [1.353, 5.217, 18.152], [2.876, 8.593, 19.868], [4.936, 9.586, 19.584], [5.507, 7.784, 19.353], [9.312, 10.072, 21.472], [4.015, 8.326, 23.432], [4.108, 3.049, 15.108], [7.371, 1.885, 16.649], [4.014, 4.83, 23.433], [2.648, 4.826, 21.957], [4.355, 6.224, 19.454], [3.599, 5.154, 14.279], [1.205, 4.823, 23.479], [4.014, 1.326, 23.432], [9.264, 4.825, 23.43], [1.535, 6.575, 21.668], [4.408, 1.106, 15.649], [9.314, 3.074, 21.471], [6.457, 8.322, 23.477], [2.872, 1.226, 19.81], [6.786, 3.073, 21.668], [1.536, 9.756, 17.04], [5.312, 10.072, 23.058], [3.438, 6.016, 16.068], [9.973, 1.758, 15.475], [6.456, 1.323, 23.48], [10.46, 8.847, 18.955], [1.535, 3.074, 21.67], [1.535, 10.075, 21.669], [7.899, 4.823, 21.954], [5.224, 1.99, 18.414], [2.647, 1.325, 21.957], [9.142, 6.524, 19.361], [8.149, 8.248, 19.901], [7.898, 8.324, 21.954], [1.666, 10.013, 18.985], [5.275, 6.948, 16.027], [8.141, 1.537, 19.878], [4.063, 10.074, 21.473], [5.311, 6.572, 23.057], [6.784, 6.573, 21.666], [4.064, 6.576, 21.473], [7.915, 4.999, 19.737], [9.279, 2.836, 17.857], [1.206, 8.324, 23.481], [2.333, 7.577, 15.374], [6.677, 10.201, 18.71], [3.602, 3.031, 19.018], [1.548, 3.159, 18.444], [5.242, 4.504, 19.186], [1.206, 1.323, 23.481], [10.512, 4.912, 19.661], [6.456, 4.822, 23.479], [10.688, 0.861, 19.511], [2.772, 4.846, 19.863], [4.114, 10.031, 17.886], [2.994, 6.509, 17.996], [9.423, 0.881, 12.698], [8.622, 7.58, 12.93], [2.092, 10.221, 14.101], [2.294, 2.786, 14.398], [1.344, 4.681, 14.031], [2.488, 1.476, 11.878], [3.924, 8.459, 13.441], [4.077, 0.272, 12.755], [0.632, 1.439, 13.749], [7.974, 7.771, 16.875], [3.362, 9.518, 15.862], [7.11, 7.48, 14.396], [10.333, 6.544, 17.731], [3.803, 3.946, 16.906], [1.502, 5.133, 16.15], [7.043, 3.178, 18.765], [10.206, 8.452, 16.578], [5.261, 6.705, 13.382]]}, "notes_on_the_results": {"known_limit": "Where our DFT code holds a lanthanide's 4f shell in the core, it uses pslibrary's PAW files with an added f projector. That projector was set by agreement with VASP, so a repeat in VASP isn't wholly independent. "}, "run_times": ["melt and quench of 2 cells with the learned potential PET-MAD, 64 runs (164 atoms): 1,991 to 6,834 s each on 4 vCPUs (AMD EPYC, Intel Xeon).", "r²SCAN relaxation in our DFT code, 128 runs (164 atoms): 151 to 884 s each on 16 vCPUs (AMD EPYC, Intel Xeon).", "HSE06 single point in our DFT code, 4 runs (164 atoms): 485 to 964 s each on 16 vCPUs (AMD EPYC, Intel Xeon)."]}